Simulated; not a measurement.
{"conductor": "Al3Sc (L12)", "grain_boundary": "asymmetric 35.4° boundary (1 -4 1)/(-11 -4 5) (Σ27)", "guest": "Sc in place of Al", "series": ["Sc in place of Al at the asymmetric 35.4° boundary (1 -4 1)/(-11 -4 5) (Σ27) of Al3Sc (L12)", "0.94 guests per nm² at the asymmetric 35.4° boundary (1 -4 1)/(-11 -4 5) (Σ27) of Al3Sc (L12)"], "method_of_the_energies": "Plane-wave PAW DFT in our DFT code, at 0 K, without vibrations or spin–orbit coupling. The periodic cell has 388 atoms, and two boundaries about 16 Å apart, which an inversion makes alike. r²SCAN relaxed its atoms (to 0.015 eV/Å, on a coarser mesh, and without the program's test for saddles) and its third vector. The energies are single points on a mesh of 10 k-points in the whole zone, in a single layer along the normal, with a Gaussian smearing of 0.15 eV extrapolated to none, and with the search for lower electronic states on. Those in PBEsol and RPBE are on r²SCAN's structures, scaled evenly to each method's own bulk volume. The plane waves fade out smoothly around 450 eV in r²SCAN, 450 eV in PBEsol and 450 eV in RPBE. The segregation energy is the mean cost of moving a guest to the boundary from the perfect crystal, so a negative one favours the boundary. In the perfect crystal the guest is the same antisite, which needn't be the way in which the crystal takes up that excess. That cell is fixed, and has 144 sites and 56 k-points. Any of the host's formula units that are gained or lost count at the bulk's energy. The clean boundary has the same cutoffs and k-points.", "method_of_the_resistance": "Landauer transmission at zero bias between two semi-infinite perfect crystals, from plane-wave PAW DFT in our DFT code, in r²SCAN, PBEsol and LAK (the meta-GGA of Lebeda, Aschebrock and Kümmel), all on one structure. The junction's potential comes from a slab of 570 atoms, with about 15 Å or more of each crystal, k-points that span 38 Å or more, a Gaussian smearing of 0.1 eV and no search for lower electronic states. Each crystal's potential comes from a bulk run of its own. The plane waves fade out smoothly around 330 eV in r²SCAN, 300 eV in PBEsol and 570 eV in LAK. The conductance per area, G, is averaged over the electrons' energies at 300 K, with the atoms at rest, and is summed over 26 inequivalent k-points in r²SCAN, on a fixed mesh of 8×6. With G₁ and G₂ the perfect crystals' ballistic conductances, the specific resistance is 1/G − (1/G₁ + 1/G₂)/2, a formula that takes the arriving electrons' directions to be randomised. 1 fΩ m² is 10⁻¹⁵ Ω m². The junction is one boundary of the periodic cell, cut midway to the next on each side, and not relaxed again. The program's second, refined self-consistent run was left out.", "structure_found_by": "The clean boundary is the lowest that r²SCAN relaxed after a search on learned potentials. Each of its repeats was given 2 guests. 4 independent searches, and one more from their best, made 13,241 trials on the learned NEP89 and PET-MAD-XS, many with annealing, that varied the guests' places and the host's atoms. The learned PET-MAD ranked the best, and another learned potential annealed the lowest again. r²SCAN relaxed 17 candidates, and this is the lowest that ended soundly, as the relaxation's mesh ranked them. No larger repeat was tried, and the search kept the boundary to a layer about 10 Å thick. The host could rebuild, so the added resistance includes any change of the host's own form, and the segregation energy any gain that the clean boundary's search had missed. A guest here is one more Sc atom and one Al atom fewer, on no fixed site.", "tests": "For three lone O and C atoms at such boundaries in Ru and Cu, finer meshes at the boundary changed the segregation energy by at most 0.025 eV (2.5%). A finer sum over k-points, with 15 Å of each crystal in place of 11, changed the added resistance by at most 3% of itself. Thicker grains weren't tested with a guest. Without one, grains about 1.7 times as thick changed the resistance by 7% in MoSi2, by 4% in Cu and by under 2% in seven other conductors. On 15 ordered grain boundaries in 11 conductors, 25 Å of each crystal in the slab changed the resistance by at most 0.5%. As a second code, SIESTA with TBtrans repeated 21 of our smaller general boundaries and faults in PBEsol, on the same structures and by the same formula. Of those, 9 had guests, and all were drawn at random. Our DFT code's whole resistance differed from SIESTA's by a median 0.9%, and by at most 19%.", "lab_check": "We found no usable measurement of what a known amount of an impurity adds to a boundary's resistance. On elemental metals' clean boundaries this method missed its lab check, as in earlier studies, since real polycrystals resisted up to several times as much. These energies haven't been compared with measurements.", "geometry": {"chosen": "At random, from the boundaries with unlike planes on the two sides that fit a small periodic cell, are turned by over 15° and lie over 10° from a symmetric one, leaving out those near Σ3 to Σ11. It stands for a general boundary, but isn't a draw from a real film's.", "lower grain": {"plane": "(1 -4 1)", "along_x": "[-1 -1 -3]"}, "upper grain": {"plane": "(-11 -4 5)", "along_x": "[-1 -1 -3]"}, "disorientation_deg": 35.4, "that_smallest_equivalent_rotation's_axis_from_the_boundary's_normal_deg": 18, "sigma": 27, "largest_strain_of_either_grain_in_the_plane_percent": 0.0, "r²SCAN_lattice_constants_A": [4.087, 4.087, 4.087]}, "doubts": ["The added resistance includes any change of the host's own form, which wasn't told apart from the guests' effect."], "guests_per_nm2": 0.94, "Sc_atoms_beyond_the_formula's_per_nm2": 1.3, "segregation_energy_eV": {"r²SCAN": -1.62, "PBEsol": -1.43, "RPBE": -1.37}, "resistance": {"r²SCAN": {"specific_resistance_fOhm_m2": 1.79, "conductance_per_fOhm_m2": 0.2821, "perfect_crystal's_ballistic_conductance_per_fOhm_m2": {"lower grain": 0.577, "upper grain": 0.565}, "percent_of_channels_reflected": {"lower grain": 51.1, "upper grain": 50.0}, "percent_that_must_reflect_for_want_of_a_channel_at_the_same_wavevector_of_this_cell": {"lower grain": 6.0, "upper grain": 4.0}, "change_in_the_resistance_on_every_other_k_point_percent": 0.8}, "PBEsol": {"specific_resistance_fOhm_m2": 1.77, "conductance_per_fOhm_m2": 0.2844, "perfect_crystal's_ballistic_conductance_per_fOhm_m2": {"lower grain": 0.579, "upper grain": 0.568}, "percent_of_channels_reflected": {"lower grain": 50.9, "upper grain": 49.9}, "percent_that_must_reflect_for_want_of_a_channel_at_the_same_wavevector_of_this_cell": {"lower grain": 6.0, "upper grain": 4.0}, "change_in_the_resistance_on_every_other_k_point_percent": 0.7}, "LAK": {"specific_resistance_fOhm_m2": 1.81, "conductance_per_fOhm_m2": 0.2807, "perfect_crystal's_ballistic_conductance_per_fOhm_m2": {"lower grain": 0.576, "upper grain": 0.563}, "percent_of_channels_reflected": {"lower grain": 51.3, "upper grain": 50.1}, "percent_that_must_reflect_for_want_of_a_channel_at_the_same_wavevector_of_this_cell": {"lower grain": 6.0, "upper grain": 4.0}, "change_in_the_resistance_on_every_other_k_point_percent": 0.5}}, "its_range_across_methods_as_percent_of_their_mean": 1.9, "resistivity_that_one_such_boundary_across_a_line_every_10_nm_would_add_uOhm_cm": {"r²SCAN": 17.9, "PBEsol": 17.7, "LAK": 18.1}, "the_clean_boundary": {"r²SCAN_energy_J_m2": 1.17, "specific_resistance_fOhm_m2": {"r²SCAN": 1.77, "PBEsol": 1.74, "LAK": 1.78}}, "added_resistance": {"fOhm_m2": {"r²SCAN": 0.027, "PBEsol": 0.029, "LAK": 0.024}, "as_percent_of_the_clean": {"r²SCAN": 1.5, "PBEsol": 1.6, "LAK": 1.3}, "agreement": "It's within our margin of 1.5% in some of the methods.", "fOhm_m2_on_every_other_k_point": {"r²SCAN": 0.041, "PBEsol": 0.042, "LAK": 0.04}}, "the_boundary": {"about": "In r²SCAN, against the perfect crystal with as many atoms, so that the excess volume and the changes in pairs include the change of composition. An atom is disturbed if its dozen or so nearest neighbours lie, as a root mean square, over 0.29 Å from their places on either side, where one of the wrong element counts as missing. A guest's neighbours reach to 1.25 times its shortest bond to another element, allowing for the atoms' sizes.", "the_guest_in_the_bulk": {"sort": "in an atom's place", "neighbours_A": [["Al", 2.91], ["Al", 2.91], ["Al", 2.91], ["Al", 2.91], ["Al", 2.91], ["Al", 2.91], ["Al", 2.91], ["Al", 2.91], ["Sc", 2.97], ["Sc", 2.97], ["Sc", 2.97], ["Sc", 2.97]], "Voronoi_volume_A3": 17.8}, "with_the_guests": {"repeat's_area_A2": 212.6, "excess_volume_A3_per_A2": 0.51, "disturbed_atoms_per_nm2": 35.3, "thickness_of_their_layer_A": 7.9, "change_in_pairs_within_3.49_A_per_nm2": {"Al–Al": -17.4, "Al–Sc": -3.8, "Sc–Sc": 5.2}, "shortest_distances_A": {"Al–Al": {"here": 2.51, "in_the_bulk": 2.89}, "Al–Sc": {"here": 2.74, "in_the_bulk": 2.89}, "Sc–Sc": {"here": 3.14, "in_the_bulk": 4.09}}, "roomiest_hole's_distance_to_its_atoms_A": {"here": 2.46, "in_the_bulk": 2.04}}, "clean": {"repeat's_area_A2": 212.6, "excess_volume_A3_per_A2": 0.44, "disturbed_atoms_per_nm2": 32.5, "thickness_of_their_layer_A": 7.0, "change_in_pairs_within_3.49_A_per_nm2": {"Al–Al": -8.9, "Al–Sc": -9.4, "Sc–Sc": 3.3}, "shortest_distances_A": {"Al–Al": {"here": 2.54, "in_the_bulk": 2.89}, "Al–Sc": {"here": 2.73, "in_the_bulk": 2.89}, "Sc–Sc": {"here": 3.22, "in_the_bulk": 4.09}}, "roomiest_hole's_distance_to_its_atoms_A": {"here": 2.42, "in_the_bulk": 2.04}}}, "structure": {"repeat_in_the_plane_A": [[13.5538, 0.0, 0.0], [-6.1608, 15.6828, 0.0]], "lower_crystal": {"fills_the_heights_below_A": -0.241, "vectors_A": [[2.4643, 5.2276, 0.0], [-11.0895, 5.2276, 0.0], [-3.6965, -1.4521, 0.9632]], "atoms_A": [["Sc", -0.616, 6.68, -0.963], ["Al", -3.08, 6.244, -2.408], ["Al", -3.08, 7.841, 0.0], ["Al", -1.848, 8.858, -2.408]]}, "atoms_between_A": [["Al", 8.005, 2.621, -0.023], ["Sc", 9.234, 5.231, -0.012], ["Al", -3.08, 7.841, 0.0], ["Sc", 6.777, 0.0, 0.0], ["Sc", -1.841, 10.451, 0.012], ["Al", -0.612, 13.061, 0.023], ["Al", -0.618, 1.886, 0.459], ["Al", 0.613, 4.497, 0.462], ["Al", 1.85, 7.101, 0.488], ["Al", 5.552, 14.958, 0.495], ["Al", 3.089, 9.729, 0.5], ["Al", 4.331, 12.341, 0.503], ["Sc", 5.544, 3.779, 0.916], ["Al", 6.774, 6.399, 0.918], ["Al", 4.301, 1.155, 0.925], ["Sc", 8.012, 9.004, 0.971], ["Al", -4.316, 11.615, 0.98], ["Sc", -3.08, 14.226, 0.985], ["Al", 10.472, 3.048, 1.415], ["Al", -1.839, 5.675, 1.434], ["Al", 9.244, 0.443, 1.444], ["Al", 1.865, 13.516, 1.467], ["Al", -0.61, 8.27, 1.489], ["Al", 0.621, 10.893, 1.496], ["Sc", 1.818, 2.316, 1.91], ["Sc", 4.31, 7.553, 1.934], ["Al", 3.071, 4.926, 1.935], ["Al", -5.558, 15.393, 1.949], ["Al", 5.553, 10.167, 1.954], ["Sc", 6.773, 12.789, 1.98], ["Al", 6.793, 1.608, 2.381], ["Al", 9.262, 6.833, 2.387], ["Al", 8.001, 4.212, 2.389], ["Al", -0.602, 14.64, 2.393], ["Al", -3.045, 9.451, 2.421], ["Al", -1.841, 12.039, 2.442], ["Al", -0.635, 3.486, 2.878], ["Sc", 11.687, 0.873, 2.885], ["Sc", 0.599, 6.09, 2.902], ["Al", 1.859, 8.7, 2.917], ["Sc", 3.101, 11.353, 2.918], ["Al", 4.322, 13.954, 2.945], ["Al", 4.308, 2.706, 3.261], ["Al", 5.584, 5.39, 3.296], ["Al", 3.041, 0.146, 3.354], ["Al", 6.783, 7.991, 3.37], ["Al", -4.327, 13.228, 3.4], ["Al", 8.009, 10.627, 3.405], ["Sc", 10.468, 4.654, 3.781], ["Al", 9.227, 2.039, 3.854], ["Sc", 1.869, 15.114, 3.857], ["Al", 0.626, 12.535, 3.918], ["Sc", -0.583, 9.845, 3.948], ["Al", -1.81, 7.256, 4.001], ["Al", 1.734, 3.899, 4.316], ["Al", 4.333, 9.13, 4.367], ["Al", 3.031, 6.581, 4.385], ["Al", 0.552, 1.314, 4.386], ["Al", 5.521, 11.791, 4.431], ["Al", 6.766, 14.429, 4.432], ["Al", 5.532, 0.527, 4.621], ["Sc", 9.281, 8.447, 4.732], ["Sc", -1.911, 13.694, 4.793], ["Sc", 6.751, 3.26, 4.82], ["Al", 8.064, 5.837, 4.823], ["Al", -3.019, 11.046, 4.881], ["Al", 1.926, 10.337, 5.193], ["Al", 11.702, 2.515, 5.257], ["Al", 4.205, 4.34, 5.355], ["Al", 4.348, 15.571, 5.382], ["Al", 3.061, 13.019, 5.399], ["Al", -0.673, 5.139, 5.407], ["Al", 0.664, 7.606, 5.515], ["Sc", 3.041, 1.748, 5.678], ["Sc", 5.557, 6.863, 5.755], ["Sc", 8.025, 12.305, 5.801], ["Al", 6.753, 9.519, 5.807], ["Al", -4.342, 14.893, 5.811], ["Al", 9.222, 3.664, 6.189], ["Al", -0.544, 11.634, 6.199], ["Al", 8.068, 1.036, 6.245], ["Al", 10.444, 6.167, 6.307], ["Al", 5.483, 13.354, 6.819], ["Al", 5.595, 1.717, 6.825], ["Sc", 2.069, 5.223, 6.84], ["Sc", 4.2, 10.661, 6.844], ["Al", 3.186, 7.961, 6.898], ["Al", 0.148, 3.138, 6.923], ["Sc", -1.699, 8.698, 6.97], ["Sc", 13.009, 0.319, 7.019], ["Al", 9.257, 10.188, 7.026], ["Al", 8.275, 7.583, 7.176], ["Sc", -0.09, 14.513, 7.416], ["Al", -2.846, 12.759, 7.461], ["Al", 1.136, 9.762, 7.524], ["Al", 7.188, 5.208, 7.535], ["Al", 10.514, 1.792, 7.547], ["Al", 1.973, 12.379, 7.802], ["Al", 4.744, 4.009, 7.861], ["Sc", 3.258, 14.877, 8.018], ["Al", 6.816, 10.937, 8.055], ["Al", 2.302, 2.417, 8.226], ["Al", 1.041, 7.275, 8.441], ["Sc", -1.249, 5.684, 8.453], ["Sc", 5.842, 8.008, 8.667], ["Sc", 7.408, 2.597, 8.702], ["Al", 9.869, 4.207, 8.704], ["Al", -0.429, 11.88, 8.791], ["Sc", -3.851, 15.29, 8.922], ["Al", 7.391, 13.613, 8.968], ["Al", -2.659, 10.461, 9.065], ["Al", 4.777, 1.113, 9.116], ["Al", 3.564, 6.158, 9.243], ["Al", 8.506, 9.142, 9.311], ["Al", 12.268, 2.938, 9.465], ["Al", 1.127, 4.564, 9.48], ["Sc", 4.761, 12.392, 9.534], ["Al", 2.445, 10.672, 9.739], ["Al", 7.234, -0.016, 9.93], ["Al", -2.585, 7.869, 9.944], ["Al", 9.728, 1.502, 9.951], ["Sc", -0.152, 9.315, 9.979], ["Al", -1.404, 14.176, 10.042], ["Sc", 8.498, 6.388, 10.073], ["Al", 6.031, 4.939, 10.147], ["Al", -3.818, 12.658, 10.2], ["Sc", 3.562, 3.408, 10.492], ["Al", 1.077, 1.8, 10.547], ["Sc", 12.199, 0.229, 10.588], ["Al", 7.291, 11.243, 10.604], ["Al", 4.784, 9.74, 10.708], ["Al", 2.371, 8.183, 10.762], ["Sc", 1.114, 13.011, 10.96], ["Al", 3.561, 14.521, 10.965], ["Al", -0.146, 6.692, 10.971], ["Al", 10.97, 5.207, 11.033], ["Al", 8.494, 3.707, 11.189], ["Al", 6.047, 2.208, 11.338], ["Al", -1.364, 11.525, 11.354], ["Al", 3.528, 0.675, 11.532], ["Al", 7.221, 8.552, 11.588], ["Sc", -3.814, 10.064, 11.611], ["Al", -5.054, 14.843, 11.627], ["Sc", 4.802, 7.044, 11.722], ["Al", 2.33, 5.563, 11.888], ["Al", 6.02, 13.388, 11.899], ["Sc", -0.124, 4.043, 12.018], ["Al", 3.549, 11.881, 12.087], ["Al", 10.985, 2.52, 12.138], ["Al", 1.109, 10.38, 12.281], ["Sc", 8.464, 1.05, 12.404], ["Al", -1.376, 8.845, 12.448], ["Al", -0.144, 15.208, 12.454], ["Al", 9.714, 7.364, 12.548], ["Al", 7.261, 5.885, 12.663], ["Sc", -2.595, 13.717, 12.683], ["Al", 4.799, 4.396, 12.838], ["Al", 8.507, 12.246, 12.912], ["Al", 2.32, 2.866, 12.994], ["Al", -0.144, 1.351, 13.098], ["Sc", 6.031, 10.751, 13.103], ["Al", 3.564, 9.221, 13.209], ["Al", 4.802, 15.557, 13.289], ["Sc", 1.096, 7.711, 13.381], ["Al", 2.315, 14.049, 13.479], ["Al", -1.367, 6.203, 13.522], ["Sc", 9.727, 4.704, 13.626], ["Al", -0.115, 12.578, 13.662], ["Al", 7.262, 3.226, 13.802], ["Al", -2.585, 11.08, 13.904], ["Sc", 4.801, 1.72, 13.939], ["Al", 8.479, 9.56, 14.057], ["Al", 2.326, 0.216, 14.097], ["Al", 6.026, 8.062, 14.159], ["Sc", 7.265, 14.398, 14.274], ["Al", 3.566, 6.566, 14.317], ["Al", 1.1, 5.053, 14.473], ["Al", 4.79, 12.912, 14.479], ["Al", -1.357, 3.556, 14.596], ["Sc", 2.337, 11.398, 14.667], ["Al", 9.733, 2.052, 14.753], ["Al", -0.126, 9.9, 14.833], ["Al", 7.254, 0.548, 14.925], ["Sc", -2.603, 8.401, 14.987], ["Al", -1.361, 14.737, 15.085], ["Al", 8.49, 6.89, 15.113], ["Sc", 6.029, 5.396, 15.258], ["Al", -3.823, 13.245, 15.292], ["Al", 3.564, 3.899, 15.419], ["Al", 7.265, 11.75, 15.48], ["Sc", 1.102, 2.391, 15.559], ["Al", 4.791, 10.235, 15.636], ["Al", 12.19, 0.886, 15.704], ["Al", 2.339, 8.73, 15.787], ["Sc", 3.554, 15.07, 15.884], ["Al", -0.136, 7.229, 15.943], ["Al", 1.101, 13.576, 16.078], ["Al", 10.958, 5.735, 16.078]], "upper_crystal": {"fills_the_heights_above_A": 16.158, "vectors_A": [[-13.5538, 0.0, 0.0], [6.1608, -15.6828, 0.0], [-4.9287, -3.001, 0.3211]], "atoms_A": [["Sc", 9.726, -0.606, 15.917], ["Al", 7.262, -2.106, 16.078], ["Al", 7.262, 0.556, 14.954], ["Al", 8.494, -1.622, 13.509]]}}, "run_times": ["search for the boundary's low forms, on the learned potentials NEP89, PET-MAD-XS and PET-MAD, 5 runs: 9,162 to 9,251 s each on 32 vCPUs (AMD EPYC, Intel Xeon).", "anneals by molecular dynamics, and relaxations with a learned potential, and not DFT (388 atoms): 966 s on one shared H100.", "r²SCAN relaxation of a form of the boundary, in our DFT code, 17 runs (388 atoms): 374 to 1,025 s each on 16 vCPUs (AMD EPYC 9755, Intel Xeon 6975P-C, Intel Xeon Platinum 8488C).", "r²SCAN relaxation of the guest in the perfect crystal, in our DFT code (144 atoms): 11 s on one H100.", "r²SCAN single point of the perfect supercell, in our DFT code, 2 runs (144 atoms): 7 to 33 s each on one H100.", "r²SCAN single point of the guest in the perfect crystal, in our DFT code (144 atoms): 72 s on one H100.", "PBEsol relaxation of the bulk, in our DFT code (4 atoms): 6 s on 16 vCPUs (AMD EPYC).", "PBEsol single point of the guest in the perfect crystal, in our DFT code (144 atoms): 32 s on one H100.", "PBEsol single point of the perfect supercell, in our DFT code (144 atoms): 20 s on one H100.", "RPBE relaxation of the bulk, in our DFT code (4 atoms): 6 s on 16 vCPUs (AMD EPYC).", "RPBE single point of the guest in the perfect crystal, in our DFT code (144 atoms): 31 s on one H100.", "RPBE single point of the perfect supercell, in our DFT code (144 atoms): 21 s on one H100.", "r²SCAN single point of the bicrystal with its guests, in our DFT code (388 atoms): 2,687 s on 32 vCPUs (AMD EPYC 9755).", "r²SCAN single points of the grains' perfect crystals, in our DFT code (4 atoms): 12 s on one H200.", "PBEsol single point of the bicrystal with its guests, in our DFT code (388 atoms): 1,273 s on 32 vCPUs (AMD EPYC 9755).", "PBEsol single points of the grains' perfect crystals, in our DFT code (4 atoms): 10 s on one H200.", "RPBE single point of the bicrystal with its guests, in our DFT code (388 atoms): 528 s on 32 vCPUs (Intel Xeon).", "RPBE single points of the grains' perfect crystals, in our DFT code (4 atoms): 11 s on one H200.", "r²SCAN single point of the bicrystal, in our DFT code (388 atoms): 55 s on one H100.", "PBEsol single point of the bicrystal, in our DFT code (388 atoms): 31 s on one H100.", "RPBE single point of the bicrystal, in our DFT code (388 atoms): 32 s on one H200.", "r²SCAN transmission in our DFT code, 2 runs (570 atoms): 378 to 422 s each on one H100.", "PBEsol transmission in our DFT code, 2 runs (570 atoms): 244 to 289 s each on one H100.", "LAK transmission in our DFT code, 2 runs (570 atoms): 1,047 to 1,071 s each on one H100."]}